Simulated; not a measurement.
{"formula": "NaV(HPO4)2", "space_group": "C2/c", "property": "electric field gradients and quadrupole couplings", "method": {"name": "r²SCAN+U (U = 1 eV on V)", "program": "dft", "known_error": "In our tests on 74 crystals, none a known magnet or with a U, 83 quadrupole couplings lay typically 10% from the measured ones, but small ones can be far off, and in four salts with nearly degenerate d orbitals Fe's Mössbauer splittings were mostly 1.6 to 3 times too large."}, "notes": ["The gradients are for atoms at rest. Vzz is the tensor's principal value of largest size. A coupling is the size of eQVzz/h, for the isotope's tabulated quadrupole moment Q (Stone, IAEA, INDC(NDS)-0833, 2021). A site's number counts its element's sites in the structure's order.", "The gradients are those of the magnetic state, whose order, uneven filling of the orbitals or slight distortion can give a site a gradient or an asymmetry that the structure's symmetry forbids. Where it makes a site's atoms differ, the largest is given. An NQR line leaves out the hyperfine field of that order, which would split it.", "Our tests had no ²H. Where water or a CH₃, NH₃ or NH₄ group turns, a measured coupling is an average, and can be far smaller.", "The remaining notes are on the crystal's structure and ground state.", "In our tests on oxides, the gap in r²SCAN with a U missed measured ones by 0.5 eV on average, and was about as often too wide as too narrow.", "r²SCAN+U can choose the wrong magnetic order, or give one to a crystal that really has none."], "caution": "The crystal's structure or ground state is in some doubt; see the notes after the results.", "structure": {"cell": {"a": 7.909, "b": 9.804, "c": 8.562, "beta": 107.93}, "sites": [["Na", "4c", 0.25, 0.25, 0], ["V", "4e", 0, 0.1465, 0.25], ["H", "8f", 0.1889, 0.4824, 0.5514], ["P", "8f", 0.2209, 0.0993, 0.6428], ["O", "8f", 0.0606, 0.1475, 0.5049], ["O", "8f", 0.1467, 0.4811, 0.4293], ["O", "8f", 0.1752, 0.0008, 0.7637], ["O", "8f", 0.1815, 0.2829, 0.2491]], "relaxed_in": "r²SCAN+U (U = 1 eV on V)", "starting_structure": "a calculated one from the Open Quantum Materials Database"}, "values": {"sites": {"Na": {"Vzz_1e21_V_per_m2": -1.56, "asymmetry": 0.26, "Vzz_axis": "towards a neighbouring O", "isotope": "23Na", "quadrupole_coupling_size_MHz": 3.93, "highest_NQR_line_MHz": 1.99}, "V": {"Vzz_1e21_V_per_m2": -7.27, "asymmetry": 0.16, "isotope": "51V", "quadrupole_coupling_size_MHz": 9.14, "highest_NQR_line_MHz": 1.95}, "H": {"Vzz_1e21_V_per_m2": 2.9, "asymmetry": 0.13, "isotope": "2H", "quadrupole_coupling_size_MHz": 0.2, "highest_NQR_line_MHz": 0.157}, "P": {"Vzz_1e21_V_per_m2": 2.38, "asymmetry": 0.6}, "O1": {"Vzz_1e21_V_per_m2": 9.16, "asymmetry": 0.43, "isotope": "17O", "quadrupole_coupling_size_MHz": 5.67, "highest_NQR_line_MHz": 1.64}, "O2": {"Vzz_1e21_V_per_m2": 11.6, "asymmetry": 0.77, "isotope": "17O", "quadrupole_coupling_size_MHz": 7.16, "highest_NQR_line_MHz": 1.97}, "O3": {"Vzz_1e21_V_per_m2": 9.15, "asymmetry": 0.36, "isotope": "17O", "quadrupole_coupling_size_MHz": 5.66, "highest_NQR_line_MHz": 1.66}, "O4": {"Vzz_1e21_V_per_m2": 9.12, "asymmetry": 0.28, "isotope": "17O", "quadrupole_coupling_size_MHz": 5.64, "highest_NQR_line_MHz": 1.67}}}, "ground_state": {"method": "r²SCAN+U", "program": "dft", "energy_above_hull_meV_per_atom": 3, "magnetic_order": "antiferromagnetic"}, "notes_on_the_results": {"notes": ["The remaining notes are on the crystal's structure and ground state.", "The electrons with a U may settle in several states, and this is the lowest that a search found in this cell."]}, "run_times": {"this_property": ["r²SCAN+U single point with electric field gradients (56 atoms, 64 k-points, spin-polarised): 38 s on 16 vCPUs (AMD EPYC)."]}}